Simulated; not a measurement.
{"formula": "SrSnTeO6", "space_group": "P312", "property": "surface energy and band edges", "of": {"face": "(0 0 0 1)", "termination": "half a plane of Sr, with 3 O at 1.58 Å beneath it as cut"}, "method": {"name": "r²SCAN on a slab, with HSE06 for the band edges that are marked so", "program": "dft", "known_error": "In our tests on ten faces, ionisation energies were on average 0.4 eV off in HSE06 and 0.8 in r²SCAN, and up to 1.1 and 1.7 too low (MgO), and seven faces' affinities 0.3 and 0.4 eV off on average, and up to 0.9 and 1.2; the surface energy is untested."}, "notes": ["The band edges are the crystal's own, and leave out the face's states in the gap.", "The cut leaves half of one plane on each side, and a face that ends in a whole plane can have very different values.", "The cut breaks 12.2 Sr–O (2.55 Å) bonds per nm², for the two new faces together.", "The slab is bare and stoichiometric. A learned potential (PET-OMat) chose its cut and starting positions, from which r²SCAN relaxed it, with its middle held. A reconstruction may have been missed.", "The values leave out spin–orbit coupling.", "The remaining notes are on the crystal's structure and ground state.", "The gap in r²SCAN is typically 20 to 30% too narrow, by our tests."], "structure": {"cell": {"a": 5.319, "c": 5.368}, "sites": [["Sr", "1a", 0, 0, 0], ["Sn", "1d", "1/3", "2/3", 0.5], ["Te", "1f", "2/3", "1/3", 0.5], ["O", "6l", 0.3847, 0.0186, 0.705]], "relaxed_in": "r²SCAN", "starting_structure": "a calculated one, made by putting other elements into a structure from the Materials Project or the Crystallography Open Database and relaxing it with the learned potential PET-OMat", "slab": {"atoms": 72, "thickness_A": 21.5, "surface_cell": {"a": 5.32, "b": 9.21, "gamma": 90.0}}}, "values": {"surface_energy_J_per_m2": 0.9, "ionisation_energy_eV": 5.14, "electron_affinity_eV": 1.66, "ionisation_energy_hse06_eV": 5.97, "electron_affinity_hse06_eV": 1.38, "gap_at_face_eV": 3.24, "filled_surface_states_above_valence_top_eV": 0.24, "tensile_surface_stress_averaged_over_directions_N_per_m": -1.1, "outer_atoms_move_out_from_slab_middle_A": {"Sr": -0.48}}, "ground_state": {"method": "r²SCAN", "program": "dft", "energy_above_hull_meV_per_atom": 0, "magnetic_order": "none"}, "run_times": {"this_property": ["The learned potential PET-OMat, first guess at the structure, which DFT may not use (9 atoms): 8 s on 4 vCPUs (Intel Xeon).", "The learned potential PET-OMat, screening and relaxations of candidate slabs, 4 runs (at most 128 atoms): from 97 s (1 face) to 8.9 min (13 faces) on 16 vCPUs (AMD EPYC), summing to 15 min.", "r²SCAN relaxation in a fixed cell (54 atoms, 8 k-points, cell with vacuum, 6 steps): 3.4 min on 4 vCPUs (Intel Xeon Platinum 8488C).", "r²SCAN single point, 4 runs: from 8 s (9 atoms, 117 k-points) to 83 s (54 atoms, 12 k-points, cell with vacuum) on 4 vCPUs, summing to 2.2 min.", "r²SCAN relaxation in a fixed cell, 5 runs (cell with vacuum): from 42 s (54 atoms, 6 k-points, 6 steps) to 61 s (81 atoms, 6 k-points, 7 steps) on 16 vCPUs (AMD EPYC), summing to 4.3 min.", "r²SCAN single point, 10 runs: from 18 s (54 atoms, 4 k-points, cell with vacuum) to 1.8 min (45 atoms, 88 k-points, cell with vacuum) on 16 vCPUs (AMD EPYC), summing to 6.0 min.", "r²SCAN single point, 2 runs: 13 s (9 atoms, 84 k-points) and 58 s (54 atoms, 4 k-points, cell with vacuum) on 4 vCPUs (AMD EPYC).", "r²SCAN single point with band energies, 3 runs (cell with vacuum): from 71 s (81 atoms, 9 k-points, bands at 14 k-points) to 77 s (72 atoms, 12 k-points, bands at 18 k-points) on 16 vCPUs (AMD EPYC), summing to 3.7 min.", "r²SCAN single point with band energies (9 atoms, 4×4×4 k-mesh, bands at 1 k-point): 7 s on 4 vCPUs (AMD EPYC).", "HSE06 single point with band energies (9 atoms, 4×4×4 k-mesh, bands at 1 k-point): 16 s on 16 vCPUs (AMD EPYC).", "HSE06 single point, 3 runs (54 atoms, cell with vacuum): from 44 s (4 k-points) to 1.8 min (6 k-points) on 16 vCPUs (AMD EPYC), summing to 3.6 min.", "Together these used 9.1 vCPU-hours.", "These runs were for 4 cuts of its faces together."]}}